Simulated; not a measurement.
{"formula": "CePuCl6", "space_group": "P-6", "property": "effective masses", "method": {"name": "r²SCAN+U without spin–orbit coupling or phonons, as the bare bands' conductivity masses, averaged over each edge's carriers at 300 K", "program": "The DFT code and BoltzTraP2 26.3.1"}, "notes": ["A carrier's mass is the harmonic mean over directions.", "The distance to the next band is the least at one k-point, among the states within 0.1 eV of the edge.", "The masses are averaged over magnetic domains.", "A density-of-states mass is that of one band with both spins which would hold as many carriers.", "The moments are held in their order, which a real crystal may have lost at 300 K. Another order, even of nearly the same energy, can halve or double a heavy mass.", "Values are capped at 50 mₑ. A heavier mass is only rough, and the interpolation's noise can make it far too light.", "These masses can depend strongly on the U, and with the same U two codes differed by a quarter in one of our tests. Real carriers in such a crystal may hop as small polarons, which are left out.", "In reality an actinide's 5f bands are much changed by spin–orbit coupling and by correlation, which are left out, so the figures for any edge that is made of them are only a rough guide.", "The remaining notes are on the crystal's structure and ground state.", "A partly filled 5f shell has several states in r²SCAN, and a calculation can end in one that is up to 0.1 eV per atom above the lowest, with another gap and another ranking of the magnetic orders.", "r²SCAN puts the filled 5f levels of plutonium too high and the empty ones too low, so the real gap may be much wider than r²SCAN's, as it was by 1.5 to 2 eV in our tests of three dioxides.", "With spin–orbit coupling a gap in r²SCAN+U is usually too narrow, so it needn't be nearer the real one than the gap without.", "r²SCAN+U can choose the wrong magnetic order, or give one to a crystal that really has none."], "caution": "Some of these results are doubtful; see the notes after them.", "values": {"electron_mass_mₑ": 15, "electron_masses_by_direction_mₑ": {"in the ab plane": "over 50", "along c": 5.7}, "electron_density_of_states_mass_mₑ": 8.9, "effective_density_of_conduction_states_at_300_K_per_cm3": 6.6e+20, "conduction_bottom_at": "L", "distance_to_the_next_conduction_band_of_its_spin_eV": 0.08, "distance_to_the_conduction_bottom_of_the_other_spin_eV": 1.63, "hole_mass_mₑ": 41, "hole_masses_by_direction_mₑ": {"in the ab plane": "over 50", "along c": 15}, "hole_density_of_states_mass_mₑ": 13, "effective_density_of_valence_states_at_300_K_per_cm3": 1.2e+21, "valence_top_at": "M", "distance_to_the_next_valence_band_of_its_spin_eV": 0.1, "distance_to_the_valence_top_of_the_other_spin_eV": 1.75}, "structure": {"cell": {"a": 7.469, "c": 4.299}, "sites": [["Ce", "1a", 0, 0, 0], ["Pu", "1d", "1/3", "2/3", 0.5], ["Cl", "3j", 0.0579, 0.4221, 0], ["Cl", "3k", 0.2784, 0.2502, 0.5]], "relaxed_in": "r²SCAN+U (U = 1 eV on Ce)", "starting_structure": "a calculated one from the Open Quantum Materials Database"}, "ground_state": {"method": "r²SCAN+U", "program": "dft", "energy_above_hull_meV_per_atom": 1, "magnetic_order": "ferromagnetic", "kind_of_order_is_decided_in_this_method": false}, "notes_on_the_results": {"notes": ["Electrons, whose edge lies at L: 96 mₑ in the ab plane and 5.66 along c, with a harmonic mean of 15.2. Their density-of-states mass, that of one band with both spins which would hold as many carriers as all their valleys do, is 8.86 mₑ. At the edge's own wavevector, the next band of its spin lies 0.25 eV higher. Among the states within 0.1 eV of the edge, that vertical distance falls to about 0.08 eV. The other spin's edge lies about 1.63 eV higher.", "Holes, whose edge lies at M: 310 mₑ in the ab plane and 15.0 along c, with a harmonic mean of 41.1. Their density-of-states mass, that of one band with both spins which would hold as many carriers as all their valleys do, is 13.3 mₑ. At the edge's own wavevector, the next band of its spin lies 0.21 eV lower. Among the states within 0.1 eV of the edge, that vertical distance falls to about 0.10 eV. The other spin's edge lies about 1.75 eV lower.", "The gap of these bands, 0.79 eV, is well under HSE06's, 3.29, so their edges may be other states than the real ones, or have other shapes.", "The conduction band may be cerium's 4f, which r²SCAN misplaces.", "The remaining notes are on the crystal's structure and ground state.", "The ground state's moments on plutonium are the spins alone, without the orbital moments that spin–orbit coupling brings. The real moments on plutonium, and their order, may be quite different, or they may vanish.", "The magnetic order is undecided, since the lowest states are too close to rank with confidence.", "The magnetic order is in doubt, since the runs that ranked the orders may have filled the orbitals differently.", "An order of the f orbitals strains the crystal by up to 0.4% and shifts atoms by up to 0.02 Å, which is averaged out in the structure that is given."], "on_the_method": {"known_error": "We have no test on magnets or on bands as narrow as its electrons' and holes', whose masses depend strongly on the functional and the U, and whose real carriers often hop as small polarons."}}, "run_times": {"this_property": ["r²SCAN+U single point with band energies, 4 runs (8 atoms, 200 k-points, spin-polarised): from 67 s (bands at 301 k-points) to 2.6 min (bands at 146 k-points) on 16 vCPUs, summing to 8.3 min.", "BoltzTraP2, band interpolation and Boltzmann transport (8 atoms, 5 bands, 407 irreducible k-points): 4 s on 4 vCPUs (AMD EPYC).", "Together these used 2.2 vCPU-hours."]}}